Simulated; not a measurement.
{"material": "amorphous SiO₂/largely crystalline HfO₂ with an oxide layer of 75% Dy and 25% Ca", "family": "dipole layers between amorphous silica and largely crystalline hafnia", "design": {"dopant": "Ca", "codopant": "Dy", "share": 75}, "added_cations_1e14_per_cm2": {"Ca": 1.81, "Dy": 5.44}, "method": "Learned potentials made this structure. NEP89 quenched the two films, and PET-MAD relaxed them, and then, with every mass set to 25 u, melted the middle of the stack at 5000 K, held it at 3200 K for 4.5 ps, cooled it to 1400 K in 9 ps and then to 100 K, and relaxed it. r²SCAN in our DFT code at 500 eV (PAW, Γ point, dipole correction) then relaxed it for up to 12 steps, towards 0.12 eV/Å. Atoms tagged 0 stayed where the potentials put them, and those tagged 2 moved as one body. The undoped stacks' and crystalline oxides' values were calculated beforehand in our DFT code, with the same PAW files. A threshold shift is the vacuum step of a blank, which is the same stack with a layer of HfO₂, less this stack's. The learned potential is poor for open 4f shells, so it melted Y in place of Dy, and only the DFT relaxation tells the two apart. There Dy is trivalent, with its 4f electrons held in the core, so their levels are left out of the gap.", "check_against_measurements": "This method missed its check: for six elements, differences between mean shifts were 0.32 V off, where 0.25 was allowed and predicting no change gives 0.44. That supports a large change's direction, and not its size. The other quantities are unchecked. No measured shift was compared for Ca. Measured with Dy alone, in other stacks: about −0.25 V from a 1 nm cap, of which an unknown share reached the interface (Van Elshocht et al., Journal of Vacuum Science and Technology B 27, 209, 2009).", "limits": "There is no silicon channel, gate metal or fixed charge, and the layer was put at the interface by hand. The potentials have no explicit long-range electrostatics. PET-MAD's energies favour large dipoles more than r²SCAN's do, so it probably exaggerates differences between layers. The slab's free faces can set its gap. The melt's height is fixed by an assumed volume for each oxide, which the added thickness mostly repeats.", "note": "This is one small glass. Its step scatters from glass to glass by 0.6 to 1.2 V, depending on the layer, so only the mean of many is a prediction. A state's shares are as our DFT code divides it among the atoms, and another division would give other shares.", "caution": "Some of these results are doubtful; see the notes after them.", "zero_of_the_shifts": "The blank only adds HfO₂ to HfO₂, which should shift nothing, yet its vacuum step lies 0.26 ± 0.05 V from that of the stack with no layer, for an unknown cause. So the zero of these shifts is unsure by about that much, and those from the blank were mostly more negative than the measured ones.", "threshold_shift_of_all_cells_V": {"mean": -0.595, "standard_error": 0.078, "cells": 128, "mean_from_the_stack_with_no_layer": -0.33}, "r2SCAN": {"vacuum_step_hafnia_less_silica_eV": -1.538, "slab_gap_eV": 4.042, "highest_filled_state_shares": {"Si": 0.03, "O": 0.95, "Hf": 0.0, "Ca": 0.02, "Dy": 0.0}, "lowest_empty_state_shares": {"Si": 0.01, "O": 0.5, "Hf": 0.39, "Ca": 0.0, "Dy": 0.1}, "threshold_shift_V": 0.133, "largest_force_left_eV_per_angstrom": 0.064, "dopants": {"Ca": {"effective_coordination_number": 4.13, "oxygen_bond_angstrom": 2.255, "share_of_its_oxygens_on_Si": 1.0, "share_of_its_oxygens_on_Hf": 0.0}, "Dy": {"effective_coordination_number": 5.76, "oxygen_bond_angstrom": 2.286, "share_of_its_oxygens_on_Si": 0.44, "share_of_its_oxygens_on_Hf": 0.56}}, "Si_O_Si_bridges": 42, "oxygens_on_one_Si": 12, "O_O_bonds": 0}, "structure_from_the_learned_potentials": {"cell_angstrom": [10.5, 10.5, 29.0], "elements": "Si O Si O O Si Si O Si O O O O Si O Si O O O O Si O Si O O Si Si Si O O O O Si O O Si O O O Si O O O Si O Si O O O O O O O Si Si O O O O O O O Si Si Si O Si O O Si O O O Hf O O O Hf Hf O Hf O O O O O O O O O O Hf O O O Hf O O O Hf O O O O O Hf O O O Hf O Hf O Hf Hf O Hf O O O O O Hf Hf O Hf Hf O O O Hf O Hf Hf O O Hf O O O Hf O Hf Hf O O Ca O Dy O Dy O Dy Ca Dy O O O O O O Dy Dy", "tags": "0000110001101111111110100001111010101101010011010100110011100000000011001221112122121221222111111121221122212212212212111222111122122112212221111111111111111111111", "positions_angstrom": [[4.75, 7.036, 8.644], [2.42, 5.132, 5.898], [0.911, 1.338, 6.163], [9.968, 1.146, 5.394], [0.291, 9.816, 11.845], [7.243, 5.518, 9.367], [4.015, 5.354, 6.276], [6.361, 6.863, 8.854], [9.177, 10.267, 5.827], [10.327, 8.045, 9.959], [4.501, 2.348, 11.095], [8.077, 5.046, 7.996], [0.97, 2.657, 18.038], [3.672, 1.106, 10.389], [6.119, 4.41, 9.829], [0.379, 8.21, 11.505], [3.488, 4.569, 10.178], [7.438, 7.843, 12.126], [4.236, 0.925, 8.916], [2.152, 8.87, 9.244], [2.017, 4.687, 9.436], [4.184, 5.686, 7.884], [3.075, 8.649, 10.549], [8.884, 2.545, 8.108], [4.571, 6.675, 5.487], [6.017, 2.934, 6.25], [1.333, 4.062, 6.491], [5.051, 0.563, 14.693], [2.027, 8.011, 11.651], [8.344, 5.614, 13.475], [5.986, 1.708, 13.914], [9.097, 10.41, 7.467], [1.267, 2.62, 11.468], [2.568, 8.235, 5.507], [2.113, 1.508, 10.588], [8.727, 3.839, 7.135], [6.004, 9.8, 14.704], [6.716, 0.885, 9.904], [7.56, 3.459, 6.046], [8.409, 6.604, 12.156], [10.188, 4.301, 6.498], [8.279, 0.148, 12.03], [1.618, 2.688, 5.657], [0.97, 7.788, 8.859], [1.531, 6.242, 9.14], [9.678, 0.468, 11.393], [4.386, 8.223, 7.583], [10.401, 1.823, 11.943], [6.209, 0.022, 7.502], [9.72, 0.585, 9.814], [0.701, 8.116, 7.325], [10.209, 9.089, 5.306], [1.038, 3.936, 10.545], [4.908, 3.98, 10.839], [6.171, 10.5, 5.872], [0.667, 1.459, 7.762], [8.206, 5.816, 10.656], [5.323, 4.376, 12.34], [4.236, 7.575, 10.117], [5.818, 1.536, 5.411], [7.659, 10.104, 5.297], [1.819, 3.884, 8.013], [4.148, 8.184, 5.961], [5.887, 1.155, 8.612], [1.2, 8.951, 6.021], [4.926, 4.071, 5.858], [9.696, 1.158, 8.353], [5.078, 9.391, 5.371], [10.022, 7.148, 12.34], [4.926, 2.831, 16.614], [1.77, 10.483, 6.032], [5.759, 2.565, 7.821], [0.704, 4.554, 16.224], [4.197, 2.632, 23.279], [0.197, 9.635, 21.691], [3.959, 4.326, 19.743], [3.549, 0.593, 14.045], [5.085, 9.653, 19.475], [6.863, 7.882, 22.176], [1.02, 0.934, 15.927], [4.2, 6.13, 23.278], [3.054, 0.882, 23.701], [9.255, 0.878, 19.867], [5.496, 7.88, 23.649], [1.034, 6.421, 18.001], [0.199, 6.134, 21.69], [5.448, 9.634, 21.692], [9.245, 7.848, 19.848], [0.244, 4.382, 23.645], [7.973, 2.632, 21.887], [7.976, 6.132, 21.886], [2.027, 4.555, 17.891], [6.562, 7.898, 20.023], [4.772, 1.238, 16.218], [4.059, 1.017, 19.418], [5.037, 6.062, 19.539], [6.074, 2.875, 17.822], [1.298, 0.788, 19.959], [8.304, 4.382, 23.698], [10.322, 6.144, 19.605], [5.445, 2.633, 21.692], [3.055, 7.883, 23.7], [5.226, 3.801, 15.393], [1.325, 7.955, 20.077], [0.194, 2.631, 21.688], [9.449, 2.631, 23.275], [3.053, 4.382, 23.703], [1.923, 2.756, 12.93], [5.495, 4.381, 23.648], [9.452, 9.631, 23.279], [6.54, 0.957, 19.988], [9.448, 6.131, 23.276], [0.247, 0.883, 23.648], [7.722, 4.48, 18.255], [1.612, 4.382, 22.175], [2.725, 9.633, 21.888], [10.042, 9.727, 16.341], [5.448, 6.131, 21.691], [9.007, 9.616, 18.237], [8.942, 6.102, 17.987], [1.25, 4.473, 19.861], [8.306, 0.884, 23.703], [4.199, 9.632, 23.277], [6.862, 0.882, 22.177], [6.525, 9.601, 18.068], [10.484, 9.647, 19.661], [7.784, 7.864, 18.372], [6.54, 4.34, 20.0], [2.722, 2.633, 21.89], [2.726, 6.131, 21.889], [5.057, 2.717, 19.688], [5.495, 0.884, 23.65], [1.612, 0.881, 22.174], [2.556, 7.844, 18.448], [3.484, 3.094, 17.343], [7.974, 9.632, 21.895], [1.614, 7.882, 22.174], [1.035, 9.4, 17.828], [8.305, 7.879, 23.702], [0.246, 7.883, 23.647], [6.861, 4.382, 22.174], [9.203, 4.409, 19.779], [7.827, 0.758, 18.393], [10.301, 2.646, 19.637], [8.994, 8.015, 16.255], [4.03, 7.843, 19.861], [4.029, 2.999, 13.523], [3.661, 9.449, 17.953], [1.363, 0.625, 13.802], [6.435, 6.169, 18.071], [7.916, 0.338, 14.176], [3.812, 10.042, 11.053], [7.137, 3.809, 14.097], [6.582, 9.462, 11.003], [2.459, 0.874, 17.832], [10.076, 9.896, 14.379], [8.608, 0.667, 16.379], [8.759, 2.402, 14.286], [8.746, 2.623, 18.122], [8.158, 4.38, 16.145], [3.526, 6.107, 17.98], [9.908, 2.666, 16.135], [9.53, 5.999, 15.706]]}, "structure_after_r2SCAN": {"cell_angstrom": [10.5, 10.5, 29.0], "elements": "Si O Si O O Si Si O Si O O O O Si O Si O O O O Si O Si O O Si Si Si O O O O Si O O Si O O O Si O O O Si O Si O O O O O O O Si Si O O O O O O O Si Si Si O Si O O Si O O O Hf O O O Hf Hf O Hf O O O O O O O O O O Hf O O O Hf O O O Hf O O O O O Hf O O O Hf O Hf O Hf Hf O Hf O O O O O Hf Hf O Hf Hf O O O Hf O Hf Hf O O Hf O O O Hf O Hf Hf O O Ca O Dy O Dy O Dy Ca Dy O O O O O O Dy Dy", "tags": "0000110001101111111110100001111010101101010011010100110011100000000011001221112122121221222111111121221122212212212212111222111122122112212221111111111111111111111", "positions_angstrom": [[4.75, 7.036, 8.644], [2.42, 5.132, 5.898], [0.911, 1.338, 6.163], [9.968, 1.146, 5.394], [0.158, 9.836, 11.886], [7.23, 5.524, 9.352], [4.015, 5.354, 6.276], [6.361, 6.863, 8.854], [9.177, 10.267, 5.827], [10.317, 8.073, 9.94], [4.469, 2.416, 11.088], [8.077, 5.046, 7.996], [0.538, 3.096, 18.007], [3.629, 1.171, 10.394], [6.085, 4.424, 9.799], [0.33, 8.26, 11.49], [3.416, 4.59, 10.173], [7.408, 7.949, 11.934], [4.223, 0.961, 8.933], [2.139, 8.893, 9.224], [1.966, 4.705, 9.412], [4.184, 5.686, 7.884], [3.046, 8.685, 10.537], [8.884, 2.545, 8.108], [4.571, 6.675, 5.487], [6.017, 2.934, 6.25], [1.333, 4.062, 6.491], [4.777, 0.904, 14.605], [1.976, 8.07, 11.632], [8.166, 5.868, 13.484], [5.696, 2.084, 13.86], [9.097, 10.41, 7.467], [1.14, 2.705, 11.421], [2.568, 8.235, 5.507], [2.075, 1.595, 10.63], [8.727, 3.839, 7.135], [5.746, 10.152, 14.51], [6.705, 0.92, 9.91], [7.56, 3.459, 6.046], [8.35, 6.706, 12.081], [10.188, 4.301, 6.498], [8.151, 0.283, 12.028], [1.618, 2.688, 5.657], [0.97, 7.788, 8.859], [1.521, 6.257, 9.121], [9.57, 0.487, 11.389], [4.386, 8.223, 7.583], [10.308, 1.854, 11.913], [6.209, 0.022, 7.502], [9.698, 0.579, 9.813], [0.701, 8.116, 7.325], [10.209, 9.089, 5.306], [0.912, 3.983, 10.459], [4.86, 4.035, 10.795], [6.171, 10.5, 5.872], [0.667, 1.459, 7.762], [8.182, 5.804, 10.657], [5.213, 4.554, 12.272], [4.205, 7.598, 10.109], [5.818, 1.536, 5.411], [7.659, 10.104, 5.297], [1.819, 3.884, 8.013], [4.148, 8.184, 5.961], [5.887, 1.155, 8.612], [1.2, 8.951, 6.021], [4.926, 4.071, 5.858], [9.696, 1.158, 8.353], [5.078, 9.391, 5.371], [9.968, 7.191, 12.314], [4.519, 3.176, 16.528], [1.77, 10.483, 6.032], [5.759, 2.565, 7.821], [0.313, 4.958, 16.185], [3.662, 3.067, 23.202], [-0.339, 10.071, 21.614], [3.433, 4.729, 19.555], [3.274, 0.892, 13.976], [4.613, 10.069, 19.395], [6.328, 8.317, 22.099], [0.628, 1.359, 15.904], [3.664, 6.566, 23.201], [2.518, 1.318, 23.624], [8.753, 1.307, 19.793], [4.96, 8.316, 23.572], [0.588, 6.821, 17.936], [-0.336, 6.569, 21.613], [4.912, 10.07, 21.615], [8.746, 8.262, 19.762], [-0.291, 4.817, 23.568], [7.438, 3.067, 21.81], [7.44, 6.568, 21.808], [1.629, 4.96, 17.869], [6.054, 8.326, 19.928], [4.499, 1.582, 16.125], [3.573, 1.435, 19.382], [4.562, 6.486, 19.438], [5.642, 3.257, 17.761], [0.792, 1.21, 19.884], [7.768, 4.817, 23.621], [9.845, 6.562, 19.522], [4.909, 3.068, 21.615], [2.52, 8.318, 23.623], [4.848, 4.167, 15.329], [0.819, 8.376, 20.003], [-0.342, 3.066, 21.611], [8.913, 3.066, 23.198], [2.517, 4.818, 23.626], [1.687, 2.997, 12.898], [4.959, 4.816, 23.571], [8.916, 10.066, 23.202], [6.054, 1.386, 19.908], [8.913, 6.566, 23.199], [-0.288, 1.318, 23.571], [7.265, 4.894, 18.179], [1.076, 4.818, 22.098], [2.19, 10.068, 21.811], [9.598, 10.119, 16.3], [4.912, 6.567, 21.614], [8.518, 10.047, 18.171], [8.481, 6.514, 17.908], [0.759, 4.909, 19.817], [7.77, 1.319, 23.626], [3.664, 10.068, 23.2], [6.326, 1.317, 22.1], [6.051, 10.032, 17.986], [9.976, 10.065, 19.593], [7.317, 8.284, 18.28], [6.02, 4.774, 19.917], [2.187, 3.068, 21.813], [2.191, 6.566, 21.812], [4.574, 3.132, 19.603], [4.96, 1.319, 23.573], [1.076, 1.317, 22.096], [2.086, 8.269, 18.388], [3.054, 3.422, 17.216], [7.438, 10.068, 21.818], [1.078, 8.317, 22.097], [0.569, 9.814, 17.782], [7.769, 8.315, 23.625], [-0.289, 8.319, 23.57], [6.326, 4.817, 22.097], [8.704, 4.833, 19.714], [7.345, 1.198, 18.306], [9.811, 3.072, 19.564], [8.559, 8.419, 16.214], [3.535, 8.26, 19.798], [3.763, 3.343, 13.456], [3.193, 9.874, 17.887], [1.089, 0.951, 13.842], [5.973, 6.585, 17.989], [7.642, 0.778, 14.081], [3.764, 10.093, 11.044], [6.807, 4.182, 14.063], [6.383, 9.623, 11.155], [1.963, 1.294, 17.833], [9.752, 10.262, 14.355], [8.198, 1.084, 16.294], [8.463, 2.813, 14.193], [8.31, 3.044, 18.035], [7.761, 4.77, 16.091], [3.086, 6.558, 17.883], [9.534, 3.082, 16.083], [9.148, 6.386, 15.656]]}, "notes_on_the_results": {"known_limit": "Where our DFT code holds a lanthanide's 4f shell in the core, it uses pslibrary's PAW files with an added f projector. That projector was set by agreement with VASP, so a repeat in VASP isn't wholly independent. "}, "run_times": ["melt and quench of 2 cells with the learned potential PET-MAD, 64 runs (163 atoms): 2,611 to 8,496 s each on 4 vCPUs (AMD EPYC, Intel Xeon).", "r²SCAN relaxation in our DFT code, 128 runs (163 atoms): 133 to 1,072 s each on 16 vCPUs (AMD EPYC, Intel Xeon).", "HSE06 single point in our DFT code, 4 runs (163 atoms): 507 to 1,267 s each on 16 vCPUs (AMD EPYC, Intel Xeon)."]}